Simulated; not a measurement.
{"formula": "YMn8Fe4", "space_group": "Cm", "property": "phonon-limited electrical resistivity", "method": {"name": "An attempt at harmonic phonons and their coupling to each spin's electrons by linear response in PBEsol, without spin–orbit coupling, and then at the Boltzmann equation with the spins held as they came out, whose result our own script scales to the converged plasma energies", "program": "dft"}, "notes": ["Magnons and disorder of the spins are left out. They add to the resistivity and mix the two spins' currents, the more so the nearer the ordering temperature is, which isn't calculated here.", "These numbers are for spins that are held in order, which can itself make directions differ. If the real crystal orders only below 300 K, or not at all, then at 300 K its current isn't polarised, and any disordered moments may scatter more than the phonons do.", "It's in PBEsol since we don't run r²SCAN's linear response on magnets.", "The remaining notes are on the crystal's structure and ground state.", "r²SCAN puts the magnetic metals Cr, Fe and Co too low in energy beside many of their compounds, so one that has been made can seem unstable, most of all where that element is among its competing phases.", "r²SCAN can give a metal moments that are too large, or that the real one lacks, and can choose the wrong order.", "r²SCAN's large moments on Mn made several metals' volumes over 5% too large in our tests."], "caution": "Some of these results are doubtful; see the notes after them.", "structure": {"cell": {"a": 12.396, "b": 4.834, "c": 8.734, "beta": 134.78}, "sites": [["Y", "2a", 0, 0, 0], ["Mn", "2a", 0.0006, 0, 0.6451], ["Mn", "2a", 0.0126, 0, 0.3712], ["Mn", "2a", 0.2847, 0, 0.7947], ["Mn", "2a", 0.3554, 0, 0.3706], ["Mn", "2a", 0.507, 0, 0.8043], ["Mn", "2a", 0.5086, 0, 0.2376], ["Mn", "2a", 0.6392, 0, 0.654], ["Mn", "2a", 0.7244, 0, 0.2389], ["Fe", "4b", 0.2546, 0.2443, 0.0152], ["Fe", "4b", 0.2612, 0.2508, 0.5286]], "relaxed_in": "r²SCAN", "starting_structure": "a calculated one from the Materials Project"}, "values": {"resistivity_300K_microohm_cm": null}, "ground_state": {"method": "r²SCAN", "program": "dft", "energy_above_hull_meV_per_atom": 66, "magnetic_order": "ferrimagnetic"}, "notes_on_the_results": {"notes": ["No value is given. PBEsol loses or turns 75% of its moments, so the response would be of another state than the ground state's. Either state may be the real one.", "The run's numbers follow all the same. They may be far off.", "The DFT code relaxed the crystal again in PBEsol, starting from the ground state's magnetic order, where its volume is 18.3% smaller, its cell's proportions change by 3%, its atoms move by up to 0.17 Å and its space group becomes I4/mmm. The moments within its atoms' spheres are 67% below the ground state's, and its net moment is 0.00 μB per formula unit, against the ground state's 1.41. Linear response gave its harmonic phonons and their coupling to each spin's electrons, on a mesh that stands for a supercell 14 Å wide.", "With the spins held as they came out, the Boltzmann equation gives a perfect crystal 137 μΩ cm from phonons at 300 K, as the inverse of its mean conductivity. It is 119 in the plane of a and b, and 196 along c. The mean free path, weighted by the current, is 1.56 nm. That is so short that a real crystal's resistivity would begin to saturate.", "Carriers, in PBEsol: those of each spin have a plasma energy of 1.56 eV and 0.38 states per eV per atom, with λ = 0.56 and λ_tr = 0.57. λ_tr counts each collision by how much it turns the current.", "By Ziman's formula, each spin's conductivity goes as its plasma energy squared over λ_tr. If only phonons scatter, and no collision flips a spin, the current's spin polarisation is then 0% in size in the mean over directions, and up to 33% along the best one. It has no sign, since neither spin is clearly the majority.", "By Drude's formula, the resistivity is scaled from the plasma energies on the Fermi surface's mesh to the converged ones. On half as many points along each axis of that mesh, it differs by up to 7%. For any spin that carries much of the current, the full mesh's density of states is within 3% of the converged one. The phonons' own mesh wasn't refined. The phonons were calculated directly at none of the wavevectors that would double the primitive cell, so an instability there could be missed.", "The remaining notes are on the crystal's structure and ground state.", "The crystal's relaxation began in space group I4/mmm with 13 atoms in the primitive cell, and didn't keep that symmetry."], "on_the_method": {"known_error": "It leaves out magnons and disorder of the spins, and in our tests it gave 0.24 to 0.79 times the measured resistivities of seven magnets that are ordered at 300 K, and Fe's current a polarisation of 21%, against 77% measured in a film (arXiv:2412.20531). Those runs had passed the checks that this one failed."}}, "run_times": {"this_property": ["PBEsol single point (13 atoms, 45 k-points, spin-polarised): 19 s on 4 vCPUs (AMD EPYC).", "PBEsol relaxation, 3 runs (13 atoms, spin-polarised): from 33 s (256 k-points, 4 steps) to 72 s (240 k-points, 11 steps) on 16 vCPUs (AMD EPYC), summing to 2.5 min.", "PBEsol DFPT electron–phonon coupling with its ground state and Boltzmann resistivity (13 atoms, 6×6×6 k-mesh, 3×3×3 q-mesh, 18×18×18 fine k- and q-mesh, spin-polarised): 14 h on 60 vCPUs (Intel Xeon).", "Together these used 842 vCPU-hours."]}}